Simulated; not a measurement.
{"formula": "Li9NS3", "space_group": "Pm-3m", "property": "shifts of the vibrations at Γ with pressure", "method": {"name": "harmonic modes at Γ, from force constants by perturbation theory in r²SCAN, in cells with 2% less and more volume, with the shape and atoms relaxed", "program": "The DFT code, with our own scripts for the modes and their slopes", "known_error": "In our tests on 14 insulators without moments, half of 62 measured slopes, all under 10 cm⁻¹ per GPa, were met within 0.4, and nine in ten within 1.1."}, "notes": ["A Grüneisen parameter is −d ln ν/d ln V, and a slope is that times the frequency over the bulk modulus, both at zero pressure and 0 K.", "Polar modes are taken at their transverse frequencies.", "In our tests, two codes' Grüneisen parameters differed by up to 0.15 for lines above 170 cm⁻¹, and mostly by up to 0.4 for those from 90 to 150, and none under 90 was compared.", "The remaining notes are on the crystal's structure and ground state.", "The gap in r²SCAN is typically 20 to 30% too narrow, by our tests."], "structure": {"cell": {"a": 5.484}, "sites": [["Li", "1a", 0, 0, 0], ["Li", "8g", 0.2835, 0.2835, 0.2835], ["N", "1b", 0.5, 0.5, 0.5], ["S", "3d", 0.5, 0, 0]], "relaxed_in": "r²SCAN", "starting_structure": "a calculated one from the Materials Project"}, "values": {"highest_mode_slope_cm-1_per_GPa": 10.5, "highest_mode_gruneisen_parameter": 0.89, "least_gruneisen_parameter_of_modes_from_50_cm-1": 0.7, "modes": [{"frequency_cm-1": 172, "symmetry": "T1u", "allowed_in": "infrared", "gruneisen_parameter": 3.42, "slope_cm-1_per_GPa": 11.7, "kinetic_energy_and_motion": "Li 50%, S 49%"}, {"frequency_cm-1": 184, "symmetry": "Eu", "allowed_in": "neither Raman nor infrared", "gruneisen_parameter": 2.85, "slope_cm-1_per_GPa": 10.5, "kinetic_energy_and_motion": "Li 100%"}, {"frequency_cm-1": 216, "symmetry": "T2u", "allowed_in": "neither Raman nor infrared", "gruneisen_parameter": 1.16, "slope_cm-1_per_GPa": 5.0, "kinetic_energy_and_motion": "S 99%"}, {"frequency_cm-1": 225, "symmetry": "T1g", "allowed_in": "neither Raman nor infrared", "gruneisen_parameter": 2.02, "slope_cm-1_per_GPa": 9.1, "kinetic_energy_and_motion": "Li 100%"}, {"frequency_cm-1": 266, "symmetry": "T1u", "allowed_in": "infrared", "gruneisen_parameter": 1.09, "slope_cm-1_per_GPa": 5.8, "kinetic_energy_and_motion": "Li 49%, S 47%"}, {"frequency_cm-1": 290, "symmetry": "T1u", "allowed_in": "infrared", "gruneisen_parameter": 1.73, "slope_cm-1_per_GPa": 10.0, "kinetic_energy_and_motion": "S 47%, Li 42%"}, {"frequency_cm-1": 296, "symmetry": "T2g", "allowed_in": "Raman", "gruneisen_parameter": 1.74, "slope_cm-1_per_GPa": 10.3, "kinetic_energy_and_motion": "Li 100%"}, {"frequency_cm-1": 313, "symmetry": "A2u", "allowed_in": "neither Raman nor infrared", "gruneisen_parameter": 2.02, "slope_cm-1_per_GPa": 12.6, "kinetic_energy_and_motion": "Li 100%; stretches Li–N"}, {"frequency_cm-1": 443, "symmetry": "T2u", "allowed_in": "neither Raman nor infrared", "gruneisen_parameter": 1.07, "slope_cm-1_per_GPa": 9.4, "kinetic_energy_and_motion": "Li 99%"}, {"frequency_cm-1": 451, "symmetry": "T1u", "allowed_in": "infrared", "gruneisen_parameter": 0.81, "slope_cm-1_per_GPa": 7.3, "kinetic_energy_and_motion": "N 69%, Li 30%; stretches Li–N"}, {"frequency_cm-1": 451, "symmetry": "T2g", "allowed_in": "Raman", "gruneisen_parameter": 1.14, "slope_cm-1_per_GPa": 10.3, "kinetic_energy_and_motion": "Li 100%"}, {"frequency_cm-1": 504, "symmetry": "T1u", "allowed_in": "infrared", "gruneisen_parameter": 1.36, "slope_cm-1_per_GPa": 13.7, "kinetic_energy_and_motion": "Li 93%; stretches Li–N"}, {"frequency_cm-1": 566, "symmetry": "Eg", "allowed_in": "Raman", "gruneisen_parameter": 0.7, "slope_cm-1_per_GPa": 7.9, "kinetic_energy_and_motion": "Li 100%"}, {"frequency_cm-1": 592, "symmetry": "A1g", "allowed_in": "Raman", "gruneisen_parameter": 0.89, "slope_cm-1_per_GPa": 10.5, "kinetic_energy_and_motion": "Li 100%; stretches Li–N"}], "bulk_modulus_GPa": 50}, "ground_state": {"method": "r²SCAN", "program": "dft", "energy_above_hull_meV_per_atom": 6, "magnetic_order": "none"}, "notes_on_the_results": {"notes": ["A separate calculation of its harmonic spectrum, by frozen waves, found no imaginary mode at its own wavevectors."]}, "run_times": {"this_property": ["r²SCAN relaxation in a fixed cell, 3 runs (13 atoms, 256 k-points): from 7 s (1 step) to 9 s (3 steps) on 4 vCPUs (AMD EPYC), summing to 24 s.", "r²SCAN DFPT Γ-point phonons with their ground state, 3 runs (13 atoms, 5×5×5 k-mesh): 15 to 21 s each on 16 vCPUs (Intel Xeon), summing to 55 s.", "Together these used 16 vCPU-minutes."]}}